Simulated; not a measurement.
{"formula": "K2PmDySe4", "space_group": "P2/m", "property": "effective masses", "method": {"name": "r²SCAN+rVV10 without spin–orbit coupling or phonons, as the bare bands' conductivity masses, averaged over each edge's carriers at 300 K", "program": "Our DFT code and BoltzTraP2 26.3.1", "known_error": "We have no test with 4f electrons in the core, and in our tests against HSE06 with spin–orbit coupling, r²SCAN's mean masses were 8% off for the electrons of 12 semiconductors and 13% off for the holes of nine, which were mostly too light."}, "notes": ["A carrier's mass is the harmonic mean over directions.", "The distance to the next band is the least at one k-point, among the states within 0.1 eV of the edge.", "Real 4f levels, which are left out, can lie within the gap, and then take the place of a band edge.", "Coordinates of k are in the reciprocal axes of the conventional cell.", "The remaining notes are on the crystal's structure and ground state.", "Pm and Dy are calculated as trivalent, with their 4f electrons held in the core, so those moments and levels are left out. Their PAW files are pslibrary's, regenerated with an added f projector that was set by agreement with VASP.", "The gap in r²SCAN+rVV10 is usually too narrow, but the 4f levels that are left out, above all Pr's and Tb's, can really lie inside a wide gap, and make the real one narrower still."], "values": {"electron_mass_mₑ": 0.55, "electron_masses_by_direction_mₑ": {"along b": 0.47, "at 2° from a": 0.5, "at 2° from the normal to the ab plane": 0.76}, "electron_density_of_states_mass_mₑ": 1.0, "effective_density_of_conduction_states_at_300_K_per_cm3": 2.6e+19, "conduction_bottom_at": "zone-boundary point k = (0.5, 0.5, −0.5)", "distance_to_the_next_conduction_band_eV": 0.02, "hole_mass_mₑ": 0.72, "hole_masses_by_direction_mₑ": {"along a": 0.53, "along b": 0.53, "normal to the ab plane": 2.8}, "hole_density_of_states_mass_mₑ": 1.3, "effective_density_of_valence_states_at_300_K_per_cm3": 3.8e+19, "valence_top_at": "Γ", "distance_to_the_next_valence_band_eV": 0.0}, "structure": {"cell": {"a": 7.317, "b": 4.224, "c": 7.944, "beta": 107.87}, "sites": [["K", "1a", 0, 0, 0], ["K", "1e", 0.5, 0.5, 0], ["Pm", "1f", 0, 0.5, 0.5], ["Dy", "1g", 0.5, 0, 0.5], ["Se", "2m", 0.2433, 0, 0.7116], ["Se", "2n", 0.2697, 0.5, 0.2913]], "relaxed_in": "r²SCAN+rVV10", "starting_structure": "a calculated one from the Alexandria database"}, "ground_state": {"method": "r²SCAN+rVV10", "program": "our DFT code", "energy_above_hull_meV_per_atom": 3, "magnetic_order_without_4f_moments": "none"}, "notes_on_the_results": {"notes": ["The conduction band comes within 0.02 eV of its bottom at Γ too.", "Two bands meet at the valence top, to within 5 meV."]}, "run_times": {"this_property": ["Our DFT code, r²SCAN+rVV10 single point with band energies (8 atoms, 36 k-points, bands at 72 k-points): 34 s on 4 vCPUs (Intel Xeon).", "Our DFT code, r²SCAN+rVV10 single point with band energies, 4 runs (8 atoms, 36 k-points): from 10 s (bands at 262 k-points) to 17 s (bands at 320 k-points) on 16 vCPUs (Intel Xeon), summing to 58 s.", "BoltzTraP2, band interpolation and Boltzmann transport (8 atoms, 5 bands, 577 irreducible k-points): 6 s on 4 vCPUs (AMD EPYC).", "Together these used 18 vCPU-minutes."]}}